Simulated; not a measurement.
{"formula": "LaAuAl6", "space_group": "P4/mmm", "property": "orbital make-up of the electronic states", "method": {"name": "r²SCAN, with Löwdin's projections of the states", "program": "our DFT code", "known_error": "In our tests on 61 crystals, our DFT code and VASP agreed within 0.05 eV on a centre and 1 point on a share nine times in ten, but another choice of orbitals often changes a share by 10 to 60% of itself, and typically moves a centre by 0.1 eV, or by 0.3 for an early metal's d and 0.7 for a metal's p."}, "notes": ["Our DFT code projects the states on free atoms' orbitals, made orthogonal by Löwdin's method, and our own script averages over energy, so counts and shares are approximate.", "A shell's centre is the mean energy of the middle 80% of its filled states, over all its element's atoms, and its marks are the means around their 10% and 90% points. Its count includes its share of the bonds, so a formally empty shell has one too.", "Energies are from the Fermi level, and states are counted down to −12 eV, or −17 for La 5d and Al 3p. A shell may have gaps between its marks, so its centre is a mean and needn't be a level. Weight in a distant band can pull a mark far out, and the centre too.", "Densities of states are of both spins, and are converged to about 5%, except beside narrow peaks and in dips. Those at the Fermi level are averaged over about 0.1 eV, so beside a steep edge they take in its tail.", "The rest of the states lies in shells that aren't named, such as most elements' outer s, or in no orbital, as between the atoms. Most metals' empty p shells aren't projected on, so their neighbours' counts and shares take in part of that weight.", "The d shell of La is wide enough to take in part of the neighbours' states, so its weight in the filled states and at the Fermi level can be too high.", "The f shell of La is empty in the free atom, so its count is mixed in from other states, and its weight in the filled states and at the Fermi level depends much on the projection.", "These states are calculated without spin–orbit coupling, which would split Au 5d."], "values": {"filled_shells": {"La 5d": {"electrons_per_atom": 2.2, "centre_eV": -2.85, "lower_mark_eV": -6.6, "upper_mark_eV": -0.8}, "La 4f": {"electrons_per_atom": 0.2, "centre_eV": -1.37, "lower_mark_eV": -4.1, "upper_mark_eV": -0.2}, "Au 5d": {"electrons_per_atom": 9.5, "centre_eV": -6.76, "lower_mark_eV": -7.8, "upper_mark_eV": -5.3}, "Al 3p": {"electrons_per_atom": 2.2, "centre_eV": -3.77, "lower_mark_eV": -7.9, "upper_mark_eV": -1.2}}, "states_at_the_fermi_level_per_eV_per_atom": 0.24, "mean_states_per_eV_per_atom_in_ranges_from_the_fermi_level": {"−1.5 to 0 eV": 0.24, "−0.3 to 0 eV": 0.2, "0 to 0.3 eV": 0.29, "0 to 1.5 eV": 0.6}, "shares_at_the_fermi_level_percent": {"Al 3p": 46, "La 5d": 17, "La 4f": 7, "Au 5d": 2, "the rest": 27}, "states_at_the_fermi_level_per_eV_per_atom_of_its_element": {"La 5d": 0.34, "La 4f": 0.14, "Au 5d": 0.045, "Al 3p": 0.15}}, "structure": {"cell": {"a": 4.397, "c": 8.31}, "sites": [["La", "1a", 0, 0, 0], ["Au", "1b", 0, 0, 0.5], ["Al", "2h", 0.5, 0.5, 0.1517], ["Al", "4i", 0, 0.5, 0.3285]], "relaxed_in": "r²SCAN", "starting_structure": "a calculated one from the Alexandria database"}, "ground_state": {"method": "r²SCAN", "program": "our DFT code", "energy_above_hull_meV_per_atom": 33, "magnetic_order": "none"}, "notes_on_the_results": {"notes": ["Within 1.5 eV of the Fermi level the density of states, per eV and atom and averaged over about 0.1 eV, is highest (0.94) at the upper end of that range. Within 1.5 eV of the Fermi level it is lowest (0.19) at −0.20 eV."]}, "run_times": {"this_property": ["Our DFT code, r²SCAN single point with density of states (8 atoms, 320 k-points, 1,800-point k-mesh for the density of states): 10 s on 16 vCPUs (AMD EPYC)."]}}